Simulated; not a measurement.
{"material": "amorphous Si₇₆La₁₈Al₆ oxynitride with 59% N", "family": "silicate glasses and oxynitrides", "design": {"base": "Si", "second": "La", "second_percent": 18, "third": "Al", "third_percent": 6, "fourth": null, "fourth_percent": 0, "nitrogen": 59}, "nominal_atomic_percent": {"Al": 2.45, "La": 7.34, "N": 34.94, "O": 24.28, "Si": 31.0}, "method": "One cell of this glass, which learned potentials quenched from the melt and DFT then relaxed. One cell's values scatter about the glass's. Springs kept the hot anions from pairing. So fast a quench leaves more disorder than a real glass has, and the composition may really crystallise or unmix. VASP then calculated the cells in r²SCAN+rVV10 at one k-point, without spin. A cell counts as relaxed if no force is over 0.15 eV/Å. A learned potential proposes how the ions follow a strain or a field, and directions in which it slides are pinned. That can leave one cell's modulus a fifth too high. The moduli are Voigt's averages, an upper bound. Neighbours are counted within 1.32 times the cation's usual distance to its three nearest anions, and their means are over the cations. The mean bond length averages each kind of bond's median. The formation energy is from the elements' crystals and molecules, whose runs had their own cutoff and k-meshes, with no correction. ε∞ and the Born charges are plain r²SCAN's. The spectrum is VASP's r²SCAN+U, with a U of 3 eV on La's 4f shell, in Dudarev's form. It is of independent electrons on a 2×2×2 mesh, with the empty bands raised by HSE06's shift from r²SCAN+U's levels. Tauc's line is fitted where α is 30,000 to 200,000 per cm, and no gap is given where it ends well below the cells' lowest transitions. The index is at 633 nm, from ε∞ in a finite field, with that spectrum's dispersion.", "check_against_measurements": {"summary": "Against measurements on dense films and bulk glasses of oxides and oxynitrides, this method's mean error, and its root-mean-square error in a change, were: density 1% low and 5% (45 cases); Young's modulus 18% low and 21% (29 cases); index 1% high and 3% (34 cases); dielectric constant κ 3% low and 37% (76 cases); Tauc gap 13% low and 23% (31 cases, and 1 with no value). Over amorphous materials of all sorts, they were 1% high and 2% for 50 bond lengths, and 1% high and 13% for 53 coordination numbers. No formation energy or thermal conductivity was compared. Those cases had no U on La, so the Tauc gap and the index with it haven't been compared with measurements.", "properties": {"density": {"bar": "met", "least_change_taken_as_resolved": "12%"}, "Young's modulus": {"bar": "missed, with an error in a change of 21% (23% among films), against a bar of 11% and 64% for predicting no change", "least_change_taken_as_resolved": "26%"}, "refractive index": {"bar": "missed, with an error in a change of 4.1% among films, against a bar of 3.5% and 19% for predicting no change", "least_change_taken_as_resolved": "7%"}, "dielectric constant κ": {"bar": "missed, with an error in a change of 37% (45% among films), against a bar of 15% and 90% for predicting no change", "least_change_taken_as_resolved": "45%"}, "Tauc gap": {"bar": "missed, with an error in a change of 23%, against a bar of 9% and 39% for predicting no change", "least_change_taken_as_resolved": "26%"}, "mean bond length": {"bar": "missed, with an error in a change of 2.7% among films, against a bar of 2% and 22% for predicting no change", "least_change_taken_as_resolved": "4%"}, "mean coordination number": {"bar": "missed, with an error in a change of 13% (15% among films), against a bar of 10% and 69% for predicting no change", "least_change_taken_as_resolved": "17%"}}}, "atoms_in_the_cell": {"Al": 2, "La": 8, "N": 36, "O": 25, "Si": 32}, "density_g_per_cm3": 3.59, "youngs_modulus_gpa": 130.08, "mean_coordination": 4.5, "mean_bond_length_angstrom": 1.941, "formation_energy_ev_per_atom": -1.949, "static_dielectric_constant": 9.199, "refractive_index": 1.91, "tauc_gap_ev": 4.308, "bulk_modulus_gpa": 94.029, "shear_modulus_gpa": 51.236, "electronic_dielectric_constant": 3.543, "hse06_gap_between_levels_at_gamma_ev": 4.082, "failures": [], "structure_from_the_learned_potential": {"cubic_cell_side_angstrom": 11.128, "positions_angstrom": {"Al": [[9.105, 1.95, 8.207], [7.433, 3.66, 9.612]], "La": [[0.716, 5.496, 4.813], [6.298, 2.766, 6.602], [6.122, 8.74, 5.975], [2.245, 1.033, 10.859], [5.991, 0.896, 10.159], [5.802, 4.525, 1.704], [4.713, 5.014, 9.023], [3.813, 8.866, 9.752]], "N": [[6.223, 0.506, 2.233], [1.227, 1.233, 3.268], [4.098, 3.894, 6.168], [5.713, 8.992, 3.257], [0.88, 7.414, 2.737], [0.895, 9.937, 9.642], [5.801, 2.908, 8.951], [2.288, 7.852, 7.985], [4.023, 4.963, 0.023], [10.429, 8.72, 8.166], [2.167, 9.766, 3.966], [2.063, 8.056, 0.084], [10.299, 0.487, 8.141], [6.997, 5.111, 10.683], [2.14, 7.246, 5.17], [8.27, 3.8, 7.98], [3.769, 0.245, 2.371], [8.663, 1.73, 6.32], [9.291, 10.574, 10.411], [10.487, 8.736, 0.767], [11.003, 3.941, 2.492], [1.189, 10.141, 6.737], [7.771, 7.917, 7.69], [2.351, 2.926, 1.392], [8.328, 1.985, 9.937], [2.979, 0.842, 5.514], [9.106, 7.946, 3.102], [8.041, 8.04, 10.543], [7.899, 9.672, 1.633], [4.554, 6.766, 6.569], [0.234, 1.591, 5.813], [1.429, 10.541, 1.192], [6.415, 7.121, 1.568], [1.532, 5.488, 0.953], [2.033, 3.381, 4.282], [3.38, 7.408, 2.49]], "O": [[3.69, 9.272, 6.173], [8.031, 4.009, 2.226], [4.719, 2.654, 3.553], [3.92, 11.12, 9.86], [9.739, 10.46, 5.774], [8.864, 1.073, 1.372], [6.212, 9.751, 9.01], [6.955, 10.881, 6.005], [10.015, 6.067, 7.939], [5.855, 7.309, 9.765], [4.791, 9.255, 0.989], [10.026, 6.208, 1.454], [6.496, 4.947, 5.822], [9.441, 2.778, 4.108], [10.71, 3.383, 8.539], [9.385, 5.411, 4.065], [10.315, 4.069, 6.2], [7.205, 7.281, 4.304], [5.069, 2.359, 0.897], [9.585, 7.282, 5.78], [4.392, 5.134, 4.045], [10.897, 1.803, 10.737], [10.46, 4.377, 10.918], [1.733, 3.545, 10.087], [8.371, 0.268, 3.842]], "Si": [[9.715, 4.507, 7.704], [11.056, 5.028, 1.151], [10.357, 10.236, 9.102], [8.793, 6.905, 4.407], [4.835, 1.589, 2.296], [9.39, 7.553, 7.445], [2.574, 4.26, 0.374], [3.109, 7.659, 6.508], [10.963, 0.083, 6.609], [9.332, 4.016, 3.096], [8.914, 9.235, 0.298], [7.901, 0.135, 2.314], [7.384, 8.279, 2.687], [3.743, 3.644, 4.533], [2.542, 10.374, 5.623], [7.079, 8.399, 9.131], [0.118, 3.287, 10.061], [1.7, 1.682, 4.899], [9.343, 1.113, 10.943], [2.183, 8.083, 3.703], [4.948, 5.361, 5.688], [6.953, 6.748, 10.993], [2.062, 10.964, 2.688], [8.395, 0.217, 5.48], [0.925, 9.288, 0.175], [1.045, 8.981, 8.055], [1.312, 2.845, 2.678], [10.435, 7.676, 2.076], [4.935, 7.946, 2.061], [9.965, 2.536, 5.593], [5.134, 10.316, 2.258], [2.066, 7.041, 1.385]]}}, "structure_relaxed_by_dft": {"cubic_cell_side_angstrom": 11.114, "positions_angstrom": {"Al": [[9.089, 1.948, 8.196], [7.427, 3.652, 9.602]], "La": [[0.696, 5.496, 4.787], [6.312, 2.765, 6.586], [6.114, 8.731, 5.981], [2.241, 1.04, 10.803], [5.986, 0.89, 10.138], [5.78, 4.504, 1.689], [4.727, 5.01, 8.997], [3.822, 8.835, 9.751]], "N": [[6.211, 0.512, 2.216], [1.214, 1.232, 3.265], [4.115, 3.898, 6.156], [5.71, 8.988, 3.26], [0.888, 7.41, 2.733], [0.892, 9.924, 9.633], [5.796, 2.904, 8.927], [2.286, 7.838, 7.986], [4.011, 4.979, 0.015], [10.413, 8.711, 8.154], [2.166, 9.755, 3.957], [2.075, 8.049, 0.088], [10.276, 0.486, 8.131], [6.987, 5.095, 10.667], [2.128, 7.23, 5.167], [8.255, 3.789, 7.966], [3.759, 0.243, 2.378], [8.655, 1.73, 6.312], [9.262, 10.56, 10.397], [10.48, 8.734, 0.778], [10.981, 3.935, 2.474], [1.196, 10.13, 6.733], [7.754, 7.885, 7.675], [2.361, 2.923, 1.386], [8.318, 1.992, 9.922], [2.975, 0.842, 5.503], [9.103, 7.939, 3.125], [8.039, 8.025, 10.536], [7.895, 9.654, 1.648], [4.549, 6.76, 6.568], [0.242, 1.595, 5.819], [1.436, 10.55, 1.172], [6.415, 7.108, 1.569], [1.517, 5.482, 0.942], [2.033, 3.384, 4.271], [3.385, 7.388, 2.493]], "O": [[3.684, 9.252, 6.158], [8.004, 3.97, 2.232], [4.711, 2.675, 3.521], [3.918, 11.086, 9.861], [9.731, 10.445, 5.759], [8.852, 1.075, 1.373], [6.203, 9.728, 8.985], [6.949, 10.86, 5.994], [10.005, 6.059, 7.955], [5.848, 7.3, 9.768], [4.785, 9.24, 0.99], [10.002, 6.214, 1.458], [6.514, 4.958, 5.81], [9.458, 2.767, 4.101], [10.7, 3.375, 8.52], [9.347, 5.391, 4.055], [10.303, 4.075, 6.192], [7.188, 7.275, 4.313], [5.043, 2.343, 0.866], [9.59, 7.252, 5.785], [4.398, 5.147, 4.034], [10.87, 1.805, 10.731], [10.43, 4.382, 10.894], [1.722, 3.544, 10.072], [8.346, 0.28, 3.84]], "Si": [[9.695, 4.505, 7.697], [11.027, 5.031, 1.144], [10.337, 10.226, 9.094], [8.778, 6.89, 4.418], [4.813, 1.587, 2.278], [9.378, 7.54, 7.446], [2.564, 4.262, 0.366], [3.097, 7.644, 6.506], [10.954, 0.082, 6.604], [9.318, 4.0, 3.087], [8.908, 9.223, 0.307], [7.885, 0.135, 2.309], [7.382, 8.27, 2.703], [3.739, 3.653, 4.525], [2.535, 10.36, 5.611], [7.079, 8.377, 9.123], [0.104, 3.285, 10.047], [1.696, 1.686, 4.892], [9.317, 1.11, 10.926], [2.187, 8.07, 3.701], [4.958, 5.365, 5.678], [6.958, 6.729, 10.993], [2.048, 10.953, 2.68], [8.389, 0.222, 5.471], [0.929, 9.281, 0.176], [1.044, 8.966, 8.053], [1.313, 2.841, 2.667], [10.426, 7.679, 2.088], [4.94, 7.926, 2.072], [9.961, 2.536, 5.592], [5.124, 10.307, 2.267], [2.074, 7.024, 1.381]]}}, "run_times": ["melt and quench on the learned potential PET-MAD-S 1.6, 6 runs (98 to 103 atoms): 7,058 to 8,125 s each on 4 vCPUs (AMD EPYC).", "r²SCAN+rVV10 relaxation in VASP, 6 runs (98 to 103 atoms): 341 to 560 s each on 16 vCPUs (AMD EPYC, Intel Xeon).", "r²SCAN response to a field in VASP, 4 runs (98 to 103 atoms): 976 to 1,289 s each on 16 vCPUs (Intel Xeon).", "r²SCAN+rVV10 force constants in VASP, 4 runs (98 to 103 atoms): 573 to 788 s each on 16 vCPUs (AMD EPYC, Intel Xeon).", "r²SCAN+rVV10 elastic constants in VASP, 6 runs (98 to 103 atoms): 808 to 1,417 s each on 16 vCPUs (AMD EPYC, Intel Xeon).", "HSE06 levels in VASP, 4 runs (98 to 103 atoms): 156 to 310 s each on 16 vCPUs (AMD EPYC, Intel Xeon).", "r²SCAN+U levels in VASP, 4 runs (98 to 103 atoms): 182 to 245 s each on 4 vCPUs (AMD EPYC, Intel Xeon).", "r²SCAN+U optical spectrum in VASP, 4 runs (98 to 103 atoms): 582 to 702 s each on 16 vCPUs (AMD EPYC, Intel Xeon)."]}